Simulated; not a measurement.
{"formula": "MoRhIr4", "space_group": "Cmmm", "property": "relaxed structure and formation energy", "method": {"name": "r²SCAN", "program": "dft", "known_error": "On alloys and other crystals with few anions or none in our tests, it missed measured formation enthalpies by 0.05 eV per atom and volumes by 1.5% on average. Its competing phases and elements may have used any of our builds. Put on one zero, their energies agreed within 0.13 meV per atom in nine of ten, but about one magnetic run in fifty ended in another state."}, "notes": ["A learned potential took the relaxation's first steps, and DFT finished it. No distortion of lower symmetry was looked for, except any that an order of spins or orbitals brings, so the crystal may be unstable against one.", "The values with spin–orbit coupling rest on a further run, with no atom moved. All the others leave it out.", "The hull is built from a list of measured and predicted phases of these elements, in the same method. Most of those were relaxed by a learned potential and then loosely by DFT, which in a few left the potential's cell as it was.", "In our tests the cohesive energies of 22 transition metals missed by 0.4 eV per atom on average, and a compound carries its elements' errors in proportion.", "The states at the Fermi level are averaged over about 0.1 eV.", "A label such as Ir1 counts that element's sites, in the structure's order.", "The formation energy is relative to bcc Mo, fcc Rh and fcc Ir.", "Our list of phases has no other structure of this formula, so none was compared."], "values": {"formation_energy_eV_per_atom": -0.207, "energy_above_hull_meV_per_atom": 41, "cohesive_energy_eV_per_atom": 6.8, "band_gap_eV": 0.0, "states_at_fermi_level_per_eV_per_atom": 0.64, "unenhanced_sommerfeld_coefficient_mJ_per_K2_per_mol_of_atoms": 1.51, "density_g_per_cm3": 18.76, "volume_Å3_per_atom": 14.28, "magnetic_order": "none", "formation_energy_with_spin_orbit_eV_per_atom": -0.209, "band_gap_with_spin_orbit_eV": 0.0, "states_at_fermi_level_with_spin_orbit_per_eV_per_atom": 0.67, "dimensions_of_bonding": 3, "is_polar": false, "nearest_neighbours_Å": {"Mo–Ir": 2.66, "Rh–Ir": 2.67, "Ir–Ir": 2.71}, "neighbours": {"Mo": "8 Ir (4 at 2.66 and 4 at 2.73 Å) and 4 Rh at 2.73 Å [cuboctahedron]", "Rh": "8 Ir (4 at 2.67 and 4 at 2.72 Å) and 4 Mo at 2.73 Å [cuboctahedron]", "Ir1": "2 Mo at 2.66 Å, 2 Rh at 2.67 Å and 8 Ir (4 at 2.73, 2 at 2.77 and 2 at 2.82 Å) [cuboctahedron]", "Ir2": "8 Ir (2 at 2.71, 4 at 2.73 and 2 at 2.77 Å), 2 Rh at 2.72 Å and 2 Mo at 2.73 Å [cuboctahedron]"}, "shortest_distances_of_other_pairs_Å": {"Mo–Mo": 3.85, "Rh–Rh": 3.85}, "lowest_mixture_of_other_formulas": [{"formula": "MoIr3", "space_group": "P6_3/mmc", "share_of_atoms": 0.667, "formation_energy_eV_per_atom": -0.36, "structure_is_from": "the Materials Project"}, {"formula": "Rh4Ir5", "space_group": "I4/mmm", "share_of_atoms": 0.25, "formation_energy_eV_per_atom": -0.028, "structure_is_from": "OQMD"}, {"formula": "Rh2Ir", "space_group": "Immm", "share_of_atoms": 0.083, "formation_energy_eV_per_atom": -0.025, "structure_is_from": "Alexandria"}], "energy_above_that_mixture_meV_per_atom": 41}, "structure": {"cell": {"a": 3.849, "b": 11.508, "c": 3.869}, "sites": [["Mo", "2a", 0, 0, 0], ["Rh", "2c", 0.5, 0, 0.5], ["Ir", "4i", 0, 0.3398, 0], ["Ir", "4j", 0, 0.1671, 0.5]], "relaxed_in": "r²SCAN", "before_relaxation": {"source": "a calculated one from the Alexandria database", "space_group": "Cmmm", "cell": {"a": 3.88, "b": 11.612, "c": 3.895}, "sites": [["Mo", "2a", 0, 0, 0], ["Rh", "2c", 0.5, 0, 0.5], ["Ir", "4i", 0, 0.3394, 0], ["Ir", "4j", 0, 0.1675, 0.5]]}}, "notes_on_the_results": {"notes": ["No lower state came from starting with parallel spins."]}, "run_times": {"relaxation_and_ground_state": ["The learned potential PET-MAD, first guess at the structure, which DFT may not use (6 atoms): 13 s on 4 vCPUs (AMD EPYC).", "r²SCAN single point, 5 runs (6 atoms): from 12 s (120 k-points, spin-polarised) to 21 s (972 k-points) on 4 vCPUs (Intel Xeon), summing to 86 s.", "r²SCAN relaxation (6 atoms, 480 k-points, 5 steps): 27 s on 4 vCPUs (Intel Xeon).", "r²SCAN relaxation (6 atoms, 972 k-points, 5 steps): 16 s on 16 vCPUs (Intel Xeon).", "r²SCAN single point with band energies (6 atoms, 540 k-points, bands at 375 k-points): 16 s on 16 vCPUs (Intel Xeon).", "r²SCAN single point with density of states (6 atoms, 288 k-points, 2,304-point k-mesh for the density of states): 22 s on 4 vCPUs (Intel Xeon).", "r²SCAN+SOC single point with density of states (6 atoms, 288 k-points, 2,304-point k-mesh for the density of states): 17 s on 16 vCPUs (AMD EPYC).", "Together these used 23 vCPU-minutes."]}}